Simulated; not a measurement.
{"formula": "CaBeSbH", "space_group": "P3m1", "property": "effective masses", "method": {"name": "r²SCAN without spin–orbit coupling or phonons, as the bare bands' conductivity masses, averaged over each edge's carriers at 300 K", "program": "Our DFT code and BoltzTraP2 26.3.1", "known_error": "In our tests against HSE06 with spin–orbit coupling, r²SCAN's mean masses were 8% off for the electrons of 12 semiconductors and 13% off for the holes of nine, which were mostly too light."}, "notes": ["A carrier's mass is the harmonic mean over directions.", "The distance to the next band is the least at one k-point, among the states within 0.1 eV of the edge.", "Spin–orbit coupling on its heavy atoms can change the masses markedly.", "Spin–orbit coupling splits a degenerate valence top, and can make the holes' density-of-states mass lighter.", "The remaining notes are on the crystal's structure and ground state.", "The gap in r²SCAN is typically 20 to 30% too narrow, by our tests.", "With spin–orbit coupling a gap in r²SCAN is usually too narrow, so it needn't be nearer the real one than the gap without."], "values": {"electron_mass_mₑ": 0.51, "electron_masses_by_direction_mₑ": {"in the ab plane": 0.45, "along c": 0.66}, "electron_density_of_states_mass_mₑ": 1.4, "effective_density_of_conduction_states_at_300_K_per_cm3": 4e+19, "conduction_bottom_at": "M", "distance_to_the_next_conduction_band_eV": 0.94, "hole_mass_mₑ": 0.4, "hole_masses_by_direction_mₑ": {"in the ab plane": 0.3, "along c": 1.2}, "hole_density_of_states_mass_mₑ": 0.71, "effective_density_of_valence_states_at_300_K_per_cm3": 1.5e+19, "valence_top_at": "A", "distance_to_the_next_valence_band_eV": 0.0}, "structure": {"cell": {"a": 4.119, "c": 4.714}, "sites": [["Ca", "1a", 0, 0, 0], ["Be", "1b", "1/3", "2/3", 0.382], ["Sb", "1c", "2/3", "1/3", 0.5245], ["H", "1b", "1/3", "2/3", 0.0745]], "relaxed_in": "r²SCAN", "starting_structure": "a calculated one, made by putting other elements into a structure from the Materials Project or the Crystallography Open Database and relaxing it with the learned potential PET-OMat"}, "ground_state": {"method": "r²SCAN", "program": "our DFT code", "energy_above_hull_meV_per_atom": 0, "magnetic_order": "none"}, "repeats": [{"of": "a calculation of effective masses", "report": ["Carrier masses, on the structure that our DFT code relaxed, by BoltzTraP2 on VASP's bands in r²SCAN without spin–orbit coupling, whose gap is 1.61 eV. They are averaged over the carriers in all of a band edge's valleys at 300 K, with one relaxation time.", "Electrons, whose edge lies at M: 0.45 mₑ in the ab plane and 0.66 along c, with a harmonic mean of 0.51. Their density-of-states mass, with all bands and valleys, is 1.35 mₑ. At the edge's own wavevector, the next band lies 1.66 eV higher. Among the states within 0.1 eV of the edge, that vertical distance falls to about 0.94 eV.", "Holes, whose edge lies at A: 0.30 mₑ in the ab plane and 1.16 along c, with a harmonic mean of 0.40. Their density-of-states mass, with all bands and valleys, is 0.71 mₑ. Two bands meet at the edge, to within 5 meV.", "Each run chooses its own uniform k-mesh, which here has 900 points, so part of any difference from another run may be the mesh's."], "run_times": {"this_calculation": ["BoltzTraP2, band interpolation and Boltzmann transport (4 atoms, 5 bands, 609 irreducible k-points): 11 s on 4 vCPUs (AMD EPYC)."]}}], "notes_on_the_results": {"notes": ["Two bands meet at the valence top, to within 5 meV."]}, "run_times": {"this_property": ["Our DFT code, r²SCAN single point with band energies, 5 runs (4 atoms, 144 k-points): from 8 s (bands at 293 k-points) to 10 s (bands at 320 k-points) on 4 vCPUs (Intel Xeon), summing to 45 s.", "BoltzTraP2, band interpolation and Boltzmann transport (4 atoms, 5 bands, 603 irreducible k-points): 15 s on 4 vCPUs (AMD EPYC).", "Together these used 4.0 vCPU-minutes."]}}